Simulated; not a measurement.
{"formula": "Li4ZnSe3", "space_group": "Cc", "property": "spin–orbit splittings at the band edges", "method": {"name": "r²SCAN with spin–orbit coupling", "program": "dft", "known_error": "In our tests on 11 semiconductors with no atom heavier than tellurium, r²SCAN's split-off energies were typically 5% under the measured ones (in Carrier and Wei, arXiv:cond-mat/0403409), while its gaps are usually too narrow, and its spin splittings have had only one test against measurement (Sakano et al., arXiv:1205.3005)."}, "notes": ["The bands, and so the gap, were made self-consistent with spin–orbit coupling, with no atom moved.", "The remaining notes are on the crystal's structure and ground state.", "The gap in r²SCAN is typically 20 to 30% too narrow, by our tests."], "caution": "The crystal's structure or ground state is in some doubt; see the notes after the results.", "structure": {"cell": {"a": 13.261, "b": 6.011, "c": 8.387, "beta": 108.17}, "sites": [["Li", "4a", 0, 0.2528, 0], ["Li", "4a", 0.0007, 0.2495, 0.5409], ["Li", "4a", 0.1584, 0.2339, 0.3506], ["Li", "4a", 0.3159, 0.2488, 0.1604], ["Zn", "4a", 0.3166, 0.235, 0.7188], ["Se", "4a", -0.0181, 0.5298, 0.7612], ["Se", "4a", 0.1618, 0.0111, 0.6053], ["Se", "4a", 0.3317, 0.4825, 0.4328]], "relaxed_in": "r²SCAN", "starting_structure": "a guess, made by putting other elements into a known structure and scaling its cell"}, "values": {"r²SCAN_gap_without_the_coupling_eV": 2.46, "r²SCAN_gap_with_the_coupling_eV": 2.39, "valence_top_at": "Γ", "conduction_bottom_at": "Γ", "valence_split_off_energy_eV": 0.34, "valence_spin_splitting_meV": 0, "valence_spin_splitting_coefficient_α_eV_Å": 0.18, "conduction_spin_splitting_meV": 0, "conduction_spin_splitting_coefficient_α_eV_Å": 0.06}, "ground_state": {"method": "r²SCAN", "program": "dft", "energy_above_hull_meV_per_atom": 56, "magnetic_order": "none"}, "notes_on_the_results": {"notes": ["Without the coupling, the valence edge at Γ has three levels within 175 meV. With it, the second pair of levels there lies 117 meV lower than the first, and the third 416 meV lower. That fits one threefold level which the crystal field has split, with a split-off energy of 335 meV, though the levels' orbitals weren't examined.", "Without the coupling, the conduction edge isn't a threefold level that lies clear of the other bands, so it gets no split-off energy.", "Spins at the valence edge: the band's two branches lie within 1 meV of each other. Near Γ they part by 2αk, with a linear coefficient α of 0.18 eV Å along [1 0 3], 0.12 along [0 1 0], and next to nothing at right angles to both. The spins circle round the point at right angles to k, in Rashba's pattern. Their component along any one axis makes up at most 74% of their squared length, with each direction of k weighted by its splitting squared. But the spin–orbit field that splits the branches keeps less to one axis than the spins do, since they follow it more fully along some axes than along others. The field's share, which is the largest α² over the sum of α² along α's three principal axes, is 70%, and counts as the overall share. Rashba's pattern makes up 88% of the spins' squared length, with the same weights.", "Spins at the conduction edge: the band's two branches lie within 1 meV of each other. Near Γ they part by 2αk, with a linear coefficient α of 0.06 eV Å along [1 0 −3], under 0.05 along [0 1 0], and next to nothing at right angles to both. The spins circle round the point at right angles to k, in Rashba's pattern. Their component along any one axis makes up at most 69% of their squared length, with each direction of k weighted by its splitting squared. Rashba's pattern makes up 96% of the spins' squared length, with the same weights.", "The remaining notes are on the crystal's structure and ground state.", "The crystal's relaxation moved far from the starting structure."]}, "run_times": {"this_property": ["r²SCAN+SOC single point with band energies (16 atoms, 36 k-points, with a search for the band edges over many further k-points): 28 s on 16 vCPUs (AMD EPYC)."]}}